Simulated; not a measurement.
{"formula": "BiMgF6", "space_group": "R-3", "property": "orbital make-up of the electronic states", "method": {"name": "r²SCAN, with Löwdin's projections of the states", "program": "our DFT code", "known_error": "In our tests on 61 crystals, our DFT code and VASP agreed within 0.05 eV on a centre and 1 point on a share nine times in ten, but another choice of orbitals often changes a share by 10 to 60% of itself, and typically moves a centre by 0.1 eV, or by 0.3 for an early metal's d and 0.7 for a metal's p."}, "notes": ["Our DFT code projects the states on free atoms' orbitals, made orthogonal by Löwdin's method, and our own script averages over energy, so counts and shares are approximate.", "A shell's centre is the mean energy of the middle 80% of its filled states, over all its element's atoms, and its marks are the means around their 10% and 90% points. Its count includes its share of the bonds, so a formally empty shell has one too.", "What a shell has below the lowest energy that is counted, as in the 2s bands of N, O and F, is left out, so its count can be short.", "Energies are from the valence-band top, and states are counted down to −12 eV, or −17 for Bi 6s. A shell may have gaps between its marks, so its centre is a mean and needn't be a level. Weight in a distant band can pull a mark far out, and the centre too.", "The shares of the highest filled and the lowest empty state are means over any states that are degenerate with them. Those within 0.3 eV can differ, since a flatter band nearby can outweigh that state.", "The rest of the states lies in shells that aren't named, such as most elements' outer s, or in no orbital, as between the atoms. Most metals' empty p shells aren't projected on, so their neighbours' counts and shares take in part of that weight.", "These states are calculated without spin–orbit coupling, which would split Bi 6p.", "The remaining notes are on the crystal's structure and ground state.", "r²SCAN can choose the wrong magnetic order, or give one to a crystal that really has none."], "caution": "The crystal's structure or ground state is in some doubt; see the notes after the results.", "structure": {"cell": {"a": 5.236, "c": 14.4}, "sites": [["Bi", "3a", 0, 0, 0], ["Mg", "3b", 0, 0, 0.5], ["F", "18f", 0.0157, 0.3696, 0.247]], "relaxed_in": "r²SCAN", "starting_structure": "a calculated one from the Materials Project"}, "values": {"filled_shells": {"Bi 6s": {"electrons_per_atom": 1.5, "centre_eV": -7.84, "lower_mark_eV": -9.7, "upper_mark_eV": 0.0}, "Bi 6p": {"electrons_per_atom": 0.9, "centre_eV": -4.93, "lower_mark_eV": -5.5, "upper_mark_eV": -3.5}, "F 2p": {"electrons_per_atom": 5.7, "centre_eV": -3.25, "lower_mark_eV": -5.1, "upper_mark_eV": -2.4}}, "shares_within_0.3_eV_of_the_valence_band_top_percent": {"F 2p": 63, "Bi 6s": 34, "the rest": 3}, "shares_within_0.3_eV_of_the_conduction_band_bottom_percent": {"F 2p": 62, "Bi 6s": 34, "the rest": 3}, "shares_of_the_highest_filled_state_percent": {"F 2p": 63, "Bi 6s": 36, "the rest": 2}, "shares_of_the_lowest_empty_state_percent": {"F 2p": 61, "Bi 6s": 31, "the rest": 8}}, "ground_state": {"method": "r²SCAN", "program": "our DFT code", "energy_above_hull_meV_per_atom": 68, "magnetic_order": "antiferromagnetic"}, "notes_on_the_results": {"notes": ["The remaining notes are on the crystal's structure and ground state.", "Learned potentials relaxed some other structures of this formula and put them higher, and DFT didn't calculate them, so one may still be lower.", "Each spin is spread over several atoms or lies between them. The spin density's absolute value adds up to 1.05 μB per formula unit, and the moments within atomic spheres, without their signs, to 0.82. The state that counts as parallel spins has a net moment of 1.00 μB per formula unit.", "In r²SCAN, a gap as narrow as this crystal's is often half the real one, or less.", "By the formula's charges, its Bi has a partly filled s shell, so in the real crystal those ions may split into two valences, and have no moments. In our tests the lowest forms of BaBiO₃, SrBiO₃ and BiO₂ had two Bi sites and no moments."]}, "run_times": {"this_property": ["Our DFT code, r²SCAN single point with density of states (16 atoms, 7×7×7 k-mesh, 13×13×13 k-mesh for the density of states, spin-polarised): 78 s on 16 vCPUs (Intel Xeon)."]}}